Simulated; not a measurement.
{"fragment": "I", "formula": "I", "covered_by": "O*, 9 in the cell, or 8.9 a nm²", "face": "RhAl(110)", "about": "Part of a network of reactions for the thermal atomic layer deposition of RhAl on itself. The slab was cut from the crystal at rev-vdW-DF2's lattice (a = 2.990 Å), and is 6.4 Å thick, with its lowest 50% of atoms held and Al and Rh outermost. In rev-vdW-DF2 it had the lowest surface energy of 8 endings of 5 low-index faces that aren't polar, each in its smallest cell, at chemical potentials midway between those of the film's equilibria with its two neighbouring solids. In rev-vdW-DF2's tests of this slab with Cl, CO and an adatom, a finer k-mesh than the energies' moved an energy of adsorption by up to 0.04 eV (2.3%), a wider cell (where the site was the same) by 0.009 eV (0.5%), and more held layers by 0.06 eV (3.7%), where the percentages are of those energies' mean size.", "method": "Plane-wave PAW DFT in our DFT code. rev-vdW-DF2 made the structures and vibrations, from starts that learned potentials proposed, and r²SCAN+rVV10, optB88-vdW and RPBE are single points on those structures. optB88-vdW is close kin to rev-vdW-DF2, so their agreement shows little. RPBE has no dispersion, so it binds large fragments too weakly, to the slab and to each other. A star marks what is adsorbed. Energies are electronic, with no zero-point energy unless they say so. PET-MAD ran with D3 dispersion. The slab is Al32Rh32, with its lowest 32 atoms held, in a cell of 1.01 nm² by 25 Å, with a dipole correction. Its k-mesh is 2×2 shifted for structures and 3×3 for energies, which are extrapolated from a Gaussian smearing of 0.2 eV. Each energy had a search for lower electronic states. rev-vdW-DF2's also tested for a magnet, and the other methods have spin only where it found one. In a bond or a structure the slab's atoms are marked (s) and the layer's (l), and z is from the slab's highest atom under the layer alone. Atoms count as bonded within 1.22 times the sum of their covalent radii plus 0.1 Å, and hollows of different stacking aren't told apart. Wavenumbers are with the slab held still, so by the reduced mass the stretch of a bond to one of its atoms is too low, by up to about half where that atom is much the lighter. The layer is held still too, so the stretch of a heavy atom's bond to one of its light atoms can be several times too low. The layer's copies are spectators, and whatever the equation names is added to them. Every structure has that same count, which stay whole on the slab but are arranged anew, and its energy is taken against the layer alone, as its own search arranged it, which needn't be the lowest way. What is added can squeeze the spectators into the rest of a small cell, which can cost more than on a wide face at this coverage. Only a metal atom that is added, bare or in a complex, may bond to spectators, and not if one of its ligands is their like. Any other bond to one counts as another species, and so as another step. Whether such a layer would form, or last at a process's temperature, isn't tested here.", "the_layer_alone_in_rev-vdW-DF2": {"copies_by_their_bonds": {"O to 2 Al and 1 Rh": 8, "O to 2 Al": 1}, "it_rebuilds_the_face": "It moves atoms of the slab by up to about 1.4 Å."}, "known_errors": ["Against 9 binding energies of H, O and small molecules on Ru, Rh and Ir, derived from measurements, the mean absolute error was 0.33 eV (29% of the mean size) in rev-vdW-DF2, 0.49 (43%) in r²SCAN+rVV10, 0.33 (29%) in optB88-vdW and 0.29 (25%) in RPBE. In rev-vdW-DF2, all of them were too strong. RPBE's error is mostly that of NH₃ and two alkanes, which it binds too weakly or not at all. In rev-vdW-DF2, 7 differences between them of over 0.2 eV (0.61 on average) were 25% off, and 100% had the right sign. So rev-vdW-DF2 missed our pass mark (0.2 eV and 25%, with differences under 50% off and 85% right in sign). Trends between faces are barely tested. No measured case had a halogen, a precursor or a large ligand, or was on Mo or a compound.", "That check is of clean faces. Among spectators only two values were checked, water's binding among O on Ru and CO's barrier to burning among O on Rh (with 0.44 of a layer, against the measured 0.5), and the mean absolute error was 0.18 eV (20% of the mean size) in rev-vdW-DF2, 0.33 (37%) in r²SCAN+rVV10, 0.18 (21%) in optB88-vdW and 0.27 (30%) in RPBE. These are too few for a pass.", "A lower arrangement may exist. A fragment that is no step's reactant has seldom had such a start.", "Of 161 random states and tops on covered faces, a search twice as long from another seed found one lower by over 0.1 eV for 29 (18%), by 1.12 eV at most, and only a higher one for 25. It found one for 1 of the 2 that had none.", "In 14 random cases with no spin in the narrower cells, VASP's r²SCAN+rVV10 gave the saddles' heights over their two ends within 0.008 eV of this program's on average (1.0% of their mean size), and 0.04 eV at worst."], "search": "The learned potential PET-MAD relaxed 128 starts, and then 64 changes to the lowest. Some were set aside, as one of the slab's atoms left its site (2 starts). Another learned potential relaxed the lowest again. DFT relaxed 5 of the proposed structures.", "reaction": "I(g) → I*", "its_energy_eV": {"covered": {"rev-vdW-DF2": -2.43, "r²SCAN+rVV10": -2.7, "optB88-vdW": -2.47, "RPBE": -1.69, "range": "1.01 eV, 43% of their mean size (0.27 eV without RPBE)", "signs": "agree"}, "clean": {"rev-vdW-DF2": -3.13, "r²SCAN+rVV10": -3.28, "optB88-vdW": -3.07, "RPBE": -2.54}}, "rise_from_the_clean_face_eV": {"rev-vdW-DF2": 0.7, "r²SCAN+rVV10": 0.57, "optB88-vdW": 0.6, "RPBE": 0.85, "range": "0.28 eV, 41% of their mean size (0.13 eV without RPBE)", "signs": "agree"}, "in_rev-vdW-DF2": {"bonded": "I to 2 Al and 1 Rh", "bonded_on_the_clean_face": "I to 1 Al and 2 Rh", "bonds_to_the_slab_Å": {"I1–Al(s)": [2.69, 3.26], "I1–Rh(s)": [3.01]}, "bader_charge_e": -0.45, "work_function_eV": {"the_layer_alone": 5.78, "with_it": 5.63}, "wavenumbers_cm-1": "41 59 118", "to_the_nearest_spectators_Å": ["I1–O(l) 3.14", "I1–O(l) 3.31", "I1–O(l) 3.37"], "structure_Å": "I1 0.00 0.00 1.42; Al(s) -1.62 1.53 -0.96; Al(s) 2.22 -1.16 0.44; Rh(s) -0.63 -0.85 -1.40; O(l) 1.14 -2.28 -0.41; O(l) 2.77 0.32 -0.36; O(l) -2.94 0.64 -0.12"}, "notes_on_the_results": {"doubts": ["I*, with the layer, moves an atom of the slab by about 1.81 Å, so it doesn't simply lie on the face as that was cut."]}, "run_times": ["a search for a fragment's layers with the learned potential PET-MAD (82 atoms): 1,553 s on 16 vCPUs (AMD EPYC).", "anneals by molecular dynamics, and relaxations with a learned potential, and not DFT (73 atoms): 100 s on one shared H100.", "relaxations with a learned potential, and not DFT, 2 runs (73 to 74 atoms): 2 s each on one shared H100.", "rev-vdW-DF2 relaxation of a slab in our DFT code, 10 runs (73 to 74 atoms): 44 to 186 s each on 16 vCPUs (AMD EPYC, Intel Xeon).", "rev-vdW-DF2 single point on a slab in our DFT code, with a search for lower electronic states, 5 runs (73 to 74 atoms): 42 to 497 s each on 16 vCPUs (AMD EPYC, Intel Xeon).", "a search for a fragment's poses with the learned potential PET-MAD (65 atoms): 32 s on 16 vCPUs (AMD EPYC).", "a search for a fragment's poses among spectators with the learned potential PET-MAD (74 atoms): 366 s on 16 vCPUs (Intel Xeon).", "r²SCAN+rVV10 single point on a slab in our DFT code, with a search for lower electronic states, 2 runs (73 to 74 atoms): 145 to 253 s each on 16 vCPUs (AMD EPYC, Intel Xeon).", "optB88-vdW single point on a slab in our DFT code, with a search for lower electronic states, 2 runs (73 to 74 atoms): 28 to 85 s each on 16 vCPUs (AMD EPYC, Intel Xeon).", "RPBE single point on a slab in our DFT code, with a search for lower electronic states, 2 runs (73 to 74 atoms): 23 to 62 s each on 16 vCPUs (AMD EPYC, Intel Xeon).", "rev-vdW-DF2 force constants of an adsorbate by finite differences in our DFT code (74 atoms): 72 s on 16 vCPUs (AMD EPYC)."]}